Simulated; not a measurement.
{"formula": "Nb3WSe8", "space_group": "Cm", "property": "magnetic ground state among collinear orders", "method": {"name": "r²SCAN+rVV10", "program": "dft", "known_error": "On metals with no moment on V to Ni or in an f shell in our tests, it told rightly whether a magnet has a net moment or is an antiferromagnet in 4 of 7, gave moments to 7 of 18 that have no magnetic order, and made weak magnets' moments several times too large. Its competing phases and elements may have used any of our builds. Put on one zero, their energies agreed within 0.13 meV per atom in nine of ten, but about one magnetic run in fifty ended in another state."}, "notes": ["The moments are spins alone, and a site's is that within a sphere whose radius is about 0.4 of its atom's shortest bond.", "A label such as Nb1 counts that element's sites, in the structure's order.", "The values with spin–orbit coupling rest on a further run, with no atom moved and the spins started along c. All the others leave it out.", "The polarisation is averaged over about 0.1 eV.", "r²SCAN+rVV10 can give a metal moments that are too large, or that the real one lacks, and can choose the wrong order."], "caution": "Some of these results are doubtful; see the notes after them.", "values": {"magnetic_order": "ferromagnetic", "kind_of_order_is_decided_in_this_method": false, "net_moment_μB_per_formula_unit": 1.0, "magnetisation_T": 0.044, "site_moments_μB": {"Nb1": 0.3, "Nb3": 0.47, "W": -0.14}, "spin_polarisation_at_fermi_level_percent": 90, "whole_band_gap_of_the_insulating_spin_eV": 0.22, "with_spin_orbit": {"sizes_of_spin_moments_μB": {"Nb": {"from": 0.01, "to": 0.47}}, "net_spin_moment_μB_per_formula_unit": 1.02}, "without_it_on_the_same_k_points": {"sizes_of_spin_moments_μB": {"Nb": {"from": 0.0, "to": 0.47}}, "net_spin_moment_μB_per_formula_unit": 1.0}, "list_of_orders": [{"order": "parallel spins", "energy_meV_per_magnetic_atom": 0}, {"order": "spins opposed in none of the Nb1–Nb3 pairs at 3.52 Å and all of the Nb1–Nb1 pairs at 6.75 Å", "energy_meV_per_magnetic_atom": 0.4}, {"order": "spins opposed in none of the Nb1–Nb3 pairs at 3.52 Å, all of the Nb1–Nb2 pairs at 5.77 Å and none of the Nb1–Nb1 pairs at 6.75 Å (0.4 μB on Nb)", "energy_meV_per_magnetic_atom": 3.9}]}, "structure": {"cell": {"a": 13.05, "b": 3.424, "c": 11.875, "beta": 98.8}, "sites": [["Nb", "2a", 0, 0, 0], ["Nb", "2a", 0.0009, 0, 0.4863], ["Nb", "2a", 0.5, 0, 0.7412], ["W", "2a", 0.5008, 0, 0.2374], ["Se", "2a", 0.1284, 0, 0.3406], ["Se", "2a", 0.129, 0, 0.8498], ["Se", "2a", 0.3694, 0, 0.0566], ["Se", "2a", 0.3716, 0, 0.5511], ["Se", "2a", 0.6301, 0, 0.5953], ["Se", "2a", 0.6313, 0, 0.0999], ["Se", "2a", 0.8713, 0, 0.8064], ["Se", "2a", 0.8738, 0, 0.298]], "relaxed_in": "r²SCAN+rVV10", "starting_structure": "a calculated one from the Materials Project"}, "ground_state": {"method": "r²SCAN+rVV10", "program": "dft", "energy_above_hull_meV_per_atom": 9}, "notes_on_the_results": {"notes": ["By their coarse meshes of k-points, the list's energies can be several meV off.", "The magnetic order is undecided, since the lowest states are too close to rank with confidence. One of them has opposed spins and no net moment, and the values are for another.", "This is the lowest state found from 14 collinear starts. The list's distances and energies, per magnetic atom, are from rougher runs with fewer k-points, on the structure relaxed from parallel spins. The list leaves out further states, from +8.3 up. The atoms that count as magnetic here are 2/3 of the Nb.", "It is a half-metal, with its gap in the minority spin. The polarisation's average reaches an edge of that gap, so the polarisation isn't a half-metal's 100% in the other spin, and the crystal may only be near one."]}}